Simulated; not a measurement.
{"formula": "LiCa7Ge3H3", "space_group": "Pnma", "property": "point defect", "of": {"defect": "Ge vacancy", "site": ["Ge", "4c", 0.3929, 0.25, 0.4235]}, "method": {"name": "r²SCAN supercell at one k-point, searched from several starting structures in PBEsol, corrected for its size, and set against HSE06's band edges", "program": "VASP 6.6.1, with our DFT code for the band edges and the permittivity, and pydefect 0.10.1 for the correction", "known_error": "Seven anion vacancies' levels were 0.6 eV from measured ones on average; formation energies were 0.5 eV off for Schottky and Frenkel pairs, nearly all in halides, and a like calculation of neutral oxygen vacancies was 0.8 eV off."}, "caution": "Some of these results are doubtful; see the notes after them.", "structure": {"cell": {"a": 9.822, "b": 13.714, "c": 8.727}, "sites": [["Li", "4c", 0.135, 0.25, 0.2443], ["Ca", "4c", 0.3838, 0.25, 0.8047], ["Ca", "8d", 0.0892, 0.1101, 0.945], ["Ca", "8d", 0.1135, 0.6105, 0.6698], ["Ca", "8d", 0.1847, 0.119, 0.5457], ["Ge", "4c", 0.3929, 0.25, 0.4235], ["Ge", "8d", 0.1317, 0.5251, 0.2875], ["H", "4c", 0.0234, 0.25, 0.4597], ["H", "4c", 0.1334, 0.25, 0.748], ["H", "4c", 0.2479, 0.25, 0.0408]], "relaxed_in": "r²SCAN", "starting_structure": "a calculated one from the Materials Project"}, "values": {"host_band_gap_eV": 1.24, "stable_charges": [3, 2, 1, 0], "further_charges_may_be_stable": true, "transition_levels": [{"charges": "+3/+2", "above_valence_band_eV": 0.08, "below_conduction_band_eV": 1.16}, {"charges": "+2/+1", "above_valence_band_eV": 1.19, "below_conduction_band_eV": 0.05, "kind": "shallow donor"}, {"charges": "+1/0", "above_valence_band_eV": 1.23, "below_conduction_band_eV": 0.01, "kind": "shallow donor"}], "formation_energy_with_fermi_level_at_valence_band_top_eV": {"+4": -0.29, "+3": -0.91, "+2": -0.83, "+1": 0.36, "0": 1.59}, "formation_energy_with_fermi_level_in_mid_gap_eV": 0.41, "growth_for_these_energies": {"favours_the_defect": "most", "chemical_potentials_from_elements_at_0_K_eV": {"Ge": -2.11}, "in_equilibrium_with": ["solid Ca₂Ge from the Materials Project", "solid CaH₂ from the Materials Project", "solid Li₂Ca from the Materials Project"]}, "opposite_growth": {"chemical_potentials_from_elements_at_0_K_eV": {"Ge": -0.96}, "in_equilibrium_with": ["H₂ gas at 1000 K and 1 bar", "solid Li₂CaGe from OQMD", "solid Ca₅Ge₃H from the Materials Project"], "adds_to_formation_energy_eV": 1.15}, "unpaired_electrons": {"+3": 1, "+2": 0}}, "ground_state": {"method": "r²SCAN", "program": "our DFT code", "energy_above_hull_meV_per_atom": 0, "magnetic_order": "none"}, "notes_on_the_results": {"notes": ["Charges from +4 to +2 were calculated, in a supercell of 112 atoms whose images lie 13.1 Å apart. There, at one mean-value k-point, away from Γ, VASP relaxed six defect structures with PBEsol, and then, with r²SCAN, the best at each charge that the defect held. A relaxation stops, often at its first step in the second functional, once it is predicted to gain under 4 meV more in the first or 8 meV in the second, and that gain is counted. One that runs out of steps may have up to 50 meV left. The size correction (after Kumagai and Oba) uses a static permittivity of 21 to 31 by axis. Of two sites it is on the one that is lowest at a charge of +4, by 0.32 eV in PBEsol. Its other charges were started only there, and on another site its levels may differ.", "Aligned by the mean electrostatic potential, HSE06's valence-band top lies 0.16 eV below r²SCAN's, and its conduction-band bottom 0.10 eV above r²SCAN's, whose gap is 0.99 eV with the supercell's settings. Unless it is said below, a deep level stays put while those edges move, so its depth changes by that edge's shift.", "The level (+2/+1) is shallow: no supercell had that charge, and a hydrogen-like model with a calculated band mass of 0.55 free-electron masses binds it by roughly 0.047 eV. The level (+1/0) is shallow: no supercell had that charge, and a hydrogen-like model with a calculated band mass of 0.55 free-electron masses binds it by roughly 0.012 eV.", "At a charge of +3, with one unpaired electron, its 2 nearest Li (at first 2.79 to 2.98 Å away) move about 0.25 Å outwards, and its 7 nearest Ca (at first 2.92 to 3.33 Å away) move about 0.15 Å outwards. At a charge of +2, its 2 nearest Li (at first 2.79 to 2.98 Å away) move about 0.15 Å outwards, and its 7 nearest Ca (at first 2.92 to 3.33 Å away) move about 0.05 Å outwards.", "No run was made at a charge of +1 and 0, so a deeper state there isn't ruled out. No run was made at a negative charge, since the search stops where PBEsol shows no level of the defect's own for more electrons, so such a state isn't ruled out. That near the valence-band top, and at so high a charge, (+3/+2) may not lie in the gap at all, given the error of the correction for the cell's size.", "H₂ is taken as no richer than at 1000 K and 1 bar, and all else is at 0 K. With the Fermi level less than 0.41 eV above the valence-band top its energy is below zero, so it would form until it had pushed the Fermi level back.", "At a charge of +4, where it isn't stable, the last carriers may be the band's own, which only so small a cell holds near the defect. The level (+3/+2) lies inside r²SCAN's own valence band, and would leave the gap if it moved with that edge to HSE06's.", "The remaining notes are on the crystal's structure and ground state.", "At its size, the gap in r²SCAN is typically 20 to 40% too narrow, by our tests, and can be under half the real one."]}, "run_times": {"this_property": ["Our DFT code, r²SCAN single point (56 atoms, 8 k-points): 48 s on 4 vCPUs (Intel Xeon).", "Our DFT code, HSE06 single point with band energies (56 atoms, 4 k-points, bands at 1 k-point): 3.8 min on 32 vCPUs (Intel Xeon).", "Our DFT code, r²SCAN single point with band energies (56 atoms, 24 k-points, bands at 4 k-points): 18 s on 16 vCPUs (AMD EPYC).", "Our DFT code, r²SCAN DFPT Γ-point phonons, permittivity and Born charges with their ground state (56 atoms, 24 k-points, further k-points of its own for the field's response): 9.5 min on 16 vCPUs (AMD EPYC).", "pydefect, finite-size charge corrections, 9 runs: 2 to 3 s each on 4 vCPUs (AMD EPYC), summing to 23 s.", "Its runs, timed or not, include those on the perfect crystal, and any on an element, but not those behind its hull of competing phases."]}}